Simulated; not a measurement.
{"formula": "HgCdSe2", "space_group": "Pmn2_1", "property": "phonon spectrum", "method": {"name": "harmonic phonons by finite displacements in r²SCAN+rVV10", "program": "Our DFT code for the forces and phonopy 4.13 for the interpolation, with our own scripts for the force constants and sums", "known_error": "In our tests of r²SCAN, 11 of 136 crystals with a measured structure had an imaginary mode, and in 7 crystals whose lowest mode was at 20i to 73i cm⁻¹, VASP's lay within 9 cm⁻¹ of it."}, "notes": ["The force constants are from frozen waves at 8 distinct wavevectors, on a superlattice that is at least 8 Å across. The softest waves were calculated again with more k-points.", "The band gap in r²SCAN+rVV10 is too small for Born charges, so the LO–TO splitting is left out near Γ, and the top of each band of modes may be too low. So may the highest frequency, and any gap between the bands may be too wide or not be real.", "A negative frequency is an imaginary one.", "Wavevectors q are in the reciprocal axes of the conventional cell.", "The values leave out spin–orbit coupling.", "The remaining notes are on the crystal's structure and ground state.", "With spin–orbit coupling a gap in r²SCAN+rVV10 is usually too narrow, so it needn't be nearer the real one than the gap without."], "caution": "Some of these results are doubtful; see the notes after them.", "structure": {"cell": {"a": 4.333, "b": 8.648, "c": 6.125}, "sites": [["Hg", "2a", 0, 0.1281, 0], ["Cd", "2a", 0, 0.6259, -0.0004], ["Se", "2a", 0, 0.3781, 0.2531], ["Se", "2a", 0, 0.8751, 0.2482]], "relaxed_in": "r²SCAN+rVV10", "starting_structure": "a calculated one from the Alexandria database"}, "values": {"has_imaginary_modes": null, "highest_frequency_cm-1": 194, "optical_frequencies_at_gamma_cm-1": [15, 19, 26, 35, 39, 42, 88, 95, 122, 136, 144, 145, 157, 165, 172, 174, 175, 181, 183, 187, 189], "frequencies_at_zone_boundary_cm-1": {"q = (1/2, 0, 0)": [15, 15, 20, 20, 32, 32, 47, 47, 92, 92, 121, 121, 159, 159, 168, 168, 172, 172, 175, 175, 182, 182, 191, 191], "q = (0, 1/2, 0)": [15, 15, 22, 23, 30, 34, 34, 45, 55, 64, 103, 118, 136, 149, 157, 161, 166, 170, 176, 182, 183, 183, 190, 194], "q = (1/2, 0, 1/2)": [18, 18, 21, 21, 36, 36, 45, 45, 96, 96, 118, 118, 157, 157, 162, 162, 166, 166, 181, 181, 185, 185, 190, 190], "q = (0, 0, 1/2)": [18, 18, 20, 20, 30, 30, 33, 33, 77, 77, 105, 105, 149, 149, 153, 153, 168, 168, 177, 177, 183, 183, 189, 189], "q = (0, 1/2, 1/2)": [19, 19, 27, 27, 33, 33, 36, 36, 81, 81, 99, 99, 149, 149, 153, 153, 169, 169, 177, 177, 184, 184, 189, 189], "q = (1/2, 1/2, 0)": [19, 19, 25, 25, 37, 37, 46, 46, 95, 95, 116, 116, 164, 164, 167, 167, 171, 171, 176, 176, 186, 186, 188, 188], "q = (1/2, 1/2, 1/2)": [20, 20, 29, 29, 39, 39, 48, 48, 93, 93, 115, 115, 160, 160, 163, 163, 170, 170, 178, 178, 187, 187, 190, 190]}, "dispersion_cm-1": {"(ζ, 0, 0)": {"ζ = 0": [0, 0, 0, 15, 19, 26, 35, 39, 42, 88, 95, 122, 136, 144, 145, 157, 165, 172, 174, 175, 181, 183, 187, 189], "ζ = 1/8*": [-13, 10, 18, 24, 29, 34, 35, 41, 44, 91, 98, 121, 141, 145, 147, 160, 164, 171, 174, 176, 181, 184, 188, 188], "ζ = 1/4*": [-15, 17, 19, 26, 33, 35, 36, 56, 61, 97, 106, 119, 149, 153, 156, 164, 166, 170, 174, 178, 182, 183, 185, 191], "ζ = 3/8*": [-9, 15, 23, 25, 30, 35, 36, 57, 80, 98, 116, 121, 155, 160, 165, 167, 170, 171, 174, 176, 181, 183, 187, 192], "ζ = 1/2": [15, 15, 20, 20, 32, 32, 47, 47, 92, 92, 121, 121, 159, 159, 168, 168, 172, 172, 175, 175, 182, 182, 191, 191]}, "(0, ζ, 0)": {"ζ = 0": [0, 0, 0, 15, 19, 26, 35, 39, 42, 88, 95, 122, 136, 144, 145, 157, 165, 172, 174, 175, 181, 183, 187, 189], "ζ = 1/8*": [-6, 4, 5, 15, 25, 27, 35, 39, 43, 86, 97, 122, 136, 145, 148, 157, 164, 172, 174, 174, 182, 183, 188, 190], "ζ = 1/4*": [9, 10, 15, 19, 24, 32, 35, 39, 46, 79, 100, 120, 136, 146, 156, 157, 164, 172, 175, 175, 183, 183, 189, 193], "ζ = 3/8*": [13, 16, 18, 23, 29, 34, 35, 42, 50, 71, 102, 119, 136, 148, 157, 160, 165, 171, 175, 179, 182, 184, 190, 194], "ζ = 1/2": [15, 15, 22, 23, 30, 34, 34, 45, 55, 64, 103, 118, 136, 149, 157, 161, 166, 170, 176, 182, 183, 183, 190, 194]}, "(0, 0, ζ)": {"ζ = 0": [0, 0, 0, 15, 19, 26, 35, 39, 42, 88, 95, 122, 136, 144, 145, 157, 165, 172, 174, 175, 181, 183, 187, 189], "ζ = 1/8*": [9, 11, 16, 19, 23, 26, 35, 37, 41, 90, 96, 118, 137, 145, 148, 157, 164, 170, 174, 178, 181, 183, 188, 189], "ζ = 1/4*": [15, 17, 19, 20, 29, 31, 35, 37, 44, 91, 100, 111, 140, 148, 155, 155, 164, 167, 175, 179, 181, 182, 189, 190], "ζ = 3/8*": [18, 18, 20, 23, 27, 31, 33, 34, 62, 88, 103, 106, 144, 151, 153, 155, 166, 169, 176, 178, 179, 184, 188, 191], "ζ = 1/2": [18, 18, 20, 20, 30, 30, 33, 33, 77, 77, 105, 105, 149, 149, 153, 153, 168, 168, 177, 177, 183, 183, 189, 189]}}, "density_of_states": {"bin_width_cm-1": 10, "percent_of_modes": [1, 7, 8, 9, 5, 2, 1, 1, 2, 4, 4, 4, 0, 0, 2, 8, 13, 10, 14, 2], "percent_imaginary": 1.3}, "mean_frequency_cm-1": null, "zero_point_energy_meV_per_atom": null, "vibrational_entropy_J_per_K_mol_atoms": null, "isochoric_heat_capacity_J_per_K_mol_atoms": null}, "ground_state": {"method": "r²SCAN+rVV10", "program": "our DFT code", "energy_above_hull_meV_per_atom": 16, "magnetic_order": "none"}, "notes_on_the_results": {"notes": ["With so small a gap the electrons are smeared by 0.15 eV, as a metal's are, which can put some of them across it.", "It isn't settled whether any mode is imaginary. Although no mode is imaginary at the wavevectors that were calculated, the interpolation makes 1.3% of the modes between them imaginary, down to 16i cm⁻¹. Calculated directly at q = (1/4, 1/4, 0), where it gave 16i, the lowest mode is 19 cm⁻¹. The interpolation dips at q = (3/8, 0, 1/4) and q = (0, 1/8, 0) too, where there is no direct result.", "The zone's boundary is listed only where a wave doubles the cell. The softest mode there has 82% of its kinetic energy on Hg and 15% on Se. Hg moves furthest.", "The sums over the modes don't count as values, since they need every mode to be real, which is in doubt. With every imaginary mode, which is 1.3% of all, taken as a real one of the same size, the sums over the zone give a mean frequency of 112 cm⁻¹, a zero-point energy of 20.8 meV per atom, and at 298 K an entropy of 48.1 and a heat capacity of 24.2 J/(K·mol of atoms). The lowest gap in the spectrum runs from 122 to 136 cm⁻¹.", "The dispersion's lines are in the reciprocal axes of the conventional cell, and run from Γ up to the wave that doubles the primitive cell. A point with * is interpolated, which is least sure for the lowest branches, and can make a real mode imaginary. On a superlattice under 10 Å across, a low mode with * can be off by half or more, as one was in our test of HfVGe. Here the interpolation may well make the lowest modes too soft. Without the LO–TO splitting, its longitudinal modes may be too low at ζ = 0, and any interpolated point is less sure.", "The remaining notes are on the crystal's structure and ground state.", "In r²SCAN+rVV10, a gap as narrow as this crystal's is often half the real one, or less."]}, "run_times": {"this_property": ["Our DFT code, r²SCAN+rVV10 single point (8 atoms, 384 k-points): 57 s on 4 vCPUs (AMD EPYC).", "Our DFT code, r²SCAN+rVV10 single point, 114 runs: from 21 s (8 atoms, 384 k-points) to 4.8 min (32 atoms, 100 k-points) on 16 vCPUs (AMD EPYC), summing to 2.8 h.", "phonopy, phonon spectrum and thermal properties from given force constants (8 atoms): 2 s on 4 vCPUs (AMD EPYC).", "phonopy, phonon density of states from given force constants (8 atoms): 1 s on 4 vCPUs (AMD EPYC).", "phonopy, phonon dispersion from given force constants (8 atoms): 1 s on 4 vCPUs (AMD EPYC).", "Together these used 45 vCPU-hours."]}}